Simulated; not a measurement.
{"formula": "Sc4Ni7Ge6", "space_group": "Im-3m", "property": "electric field gradients and quadrupole couplings", "method": {"name": "r²SCAN", "program": "our DFT code", "known_error": "In our tests on 74 crystals, 83 quadrupole couplings of various elements lay typically 10% from the measured ones, and within 25% four times in five, though small ones can be far off."}, "notes": ["The gradients are for atoms at rest. Vzz is the tensor's principal value of largest size. A coupling is the size of eQVzz/h, for the isotope's tabulated quadrupole moment Q (Stone, IAEA, INDC(NDS)-0833, 2021). A site's number counts its element's sites in the structure's order."], "caution": "Some of these results are doubtful; see the notes after them.", "values": {"sites": {"Sc": {"Vzz_1e21_V_per_m2": 4.97, "asymmetry": 0.0, "Vzz_axis": "along ⟨111⟩", "isotope": "45Sc", "quadrupole_coupling_size_MHz": 26.4, "highest_NQR_line_MHz": 5.67}, "Ni1": {"Vzz_1e21_V_per_m2": 0.0}, "Ni2": {"Vzz_1e21_V_per_m2": -0.15, "asymmetry": 0.0, "isotope": "61Ni", "quadrupole_coupling_size_MHz": 0.598, "highest_NQR_line_MHz": 0.299}, "Ge": {"Vzz_1e21_V_per_m2": 5.12, "asymmetry": 0.0, "isotope": "73Ge", "quadrupole_coupling_size_MHz": 24.3, "highest_NQR_line_MHz": 4.05}}}, "structure": {"cell": {"a": 7.867}, "sites": [["Sc", "8c", 0.25, 0.25, 0.25], ["Ni", "2a", 0, 0, 0], ["Ni", "12d", 0.25, 0, 0.5], ["Ge", "12e", 0.3196, 0, 0]], "relaxed_in": "r²SCAN", "starting_structure": "a guess, made by putting other elements into another crystal's structure, and relaxing or resizing it with learned potentials"}, "ground_state": {"method": "r²SCAN", "program": "our DFT code", "energy_above_hull_meV_per_atom": 26, "magnetic_order": "none"}, "notes_on_the_results": {"notes": ["Among the atoms of Sc, Vzz lies along 4 different directions.", "The gradient at Ni2 is less sure than the known error says. In our repeats of gradients over 0.3 × 10²¹ V/m² that passed our other checks, our DFT code's and VASP's sizes differed by over a quarter at 17 of 48 sites of Ni and 12 of 44 of Ir, against 4% of all others.", "At Ni2 and Ge, a coarser mesh of k-points may change the gradient by up to a quarter, or by 0.04 × 10²¹ V/m² where it is small."]}, "run_times": {"this_property": ["Our DFT code, r²SCAN single point with electric field gradients (17 atoms, 10×10×10 k-mesh): 18 s on 16 vCPUs (AMD EPYC).", "Our DFT code, r²SCAN single point with electric field gradients (17 atoms, 8×8×8 k-mesh): 25 s on 4 vCPUs (AMD EPYC).", "Together these used 6.5 vCPU-minutes."]}}